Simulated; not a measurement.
{"formula": "RbNaCu2I4", "space_group": "I222", "property": "effective masses", "method": {"name": "r²SCAN+rVV10 without spin–orbit coupling or phonons, as the bare bands' conductivity masses, averaged over each edge's carriers at 300 K", "program": "The DFT code and BoltzTraP2 26.3.1", "known_error": "In our tests against HSE06 with spin–orbit coupling, r²SCAN's mean masses were 8% off for the electrons of 12 semiconductors and 13% off for the holes of nine, which were mostly too light."}, "notes": ["A carrier's mass is the harmonic mean over directions.", "The distance to the next band is the least at one k-point, among the states within 0.1 eV of the edge.", "A density-of-states mass gives the effective density of states at 300 K, and can lie under the conductivity mass where a band isn't parabolic.", "Spin–orbit coupling on its heavy atoms can change the masses markedly.", "Coordinates of k are in the reciprocal axes of the conventional cell.", "The remaining notes are on the crystal's structure and ground state.", "r²SCAN binds monovalent Cu in halides too weakly against divalent Cu and the metal, by 0.3 to 0.5 eV for each Cu atom in our tests against measurement. So it makes the real CuCl, CuBr and CuI unstable, and halides with less Cu too stable.", "r²SCAN+rVV10 puts Cu's and Ag's filled d levels too high, so such a compound's gap is typically 1 to 2 eV too narrow, and can close."], "values": {"electron_mass_mₑ": 1.2, "electron_masses_by_direction_mₑ": {"along a": 0.86, "along c": 1.1, "along b": 2.0}, "electron_density_of_states_mass_mₑ": 0.99, "effective_density_of_conduction_states_at_300_K_per_cm3": 2.5e+19, "conduction_bottom_at": "Γ", "distance_to_the_next_conduction_band_eV": 0.78, "hole_mass_mₑ": 1.7, "hole_masses_by_direction_mₑ": {"along b": 1.1, "along c": 1.9, "along a": 2.4}, "hole_density_of_states_mass_mₑ": 1.6, "effective_density_of_valence_states_at_300_K_per_cm3": 5e+19, "valence_top_at": "zone-boundary point k = (0, 0, 1)", "distance_to_the_next_valence_band_eV": 0.47}, "structure": {"cell": {"a": 7.714, "b": 8.631, "c": 8.799}, "sites": [["Rb", "2a", 0, 0, 0], ["Na", "2c", 0, 0, 0.5], ["Cu", "4j", 0, 0.5, 0.1424], ["I", "8k", 0.2353, 0.3171, 0.8119]], "relaxed_in": "r²SCAN+rVV10", "starting_structure": "a calculated one from the Alexandria database"}, "ground_state": {"method": "r²SCAN+rVV10", "program": "dft", "energy_above_hull_meV_per_atom": 89, "magnetic_order": "none"}, "run_times": {"this_property": ["r²SCAN+rVV10 single point with band energies (8 atoms, 32 k-points, bands at 38 k-points): 36 s on 4 vCPUs (Intel Xeon).", "r²SCAN+rVV10 single point with band energies, 4 runs (8 atoms, 32 k-points): from 19 s (bands at 320 k-points) to 48 s (bands at 214 k-points) on 16 vCPUs (Intel Xeon), summing to 1.9 min.", "BoltzTraP2, band interpolation and Boltzmann transport (8 atoms, 2 bands, 388 irreducible k-points): 4 s on 4 vCPUs (AMD EPYC).", "Together these used 33 vCPU-minutes."]}}